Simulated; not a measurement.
{"formula": "CsF", "space_group": "Fm-3m", "property": "the electronic permittivity and Born charges in a chosen functional, on the same structure", "method": {"name": "the electrons' response, starting from the crystal as relaxed in r²SCAN", "program": "our DFT code", "settings": {"functional": "pbesol"}, "run_in": "PBEsol", "as_run": ["Our DFT code calculated the response to a field by perturbation theory in PBEsol, on the structure from r²SCAN."], "by_quantity": ["birefringence: PBEsol, on the structure from r²SCAN, of the electrons alone, at long wavelengths; in size", "electronic permittivity: PBEsol, on the structure from r²SCAN", "refractive index: PBEsol, on the structure from r²SCAN, of the electrons alone, at long wavelengths"], "in_general": "Perturbation theory in the chosen functional, with no U, gives the electrons' response to a uniform field, with local fields and exchange and correlation. The structure and magnetic order stay the ground state's, so a difference between functionals is the electrons' alone. Against about 20 crystals' measurements, the mean permittivity in PBEsol was typically 10% high, in r²SCAN 4% high and in HSE06 2% off, more at narrow gaps. Our DFT code, or in a repeat VASP, gives the permittivity and the Born charges, and our own scripts impose the crystal's symmetry and the charges' sum rule, and take square roots for the indices."}, "notes": ["Our DFT code calculated the response to a field by perturbation theory in PBEsol, on the structure from r²SCAN."], "structure": {"cell": {"a": 6.012}, "sites": [["Cs", "4a", 0, 0, 0], ["F", "4b", 0.5, 0.5, 0.5]], "relaxed_in": "r²SCAN", "starting_structure": "a measured one from the Crystallography Open Database"}, "values": {"electronic_permittivity_in_PBEsol": 2.39, "refractive_index_in_PBEsol": 1.545, "birefringence_in_PBEsol": 0}, "notes_on_the_results": {"notes": ["Electronic permittivity ε∞, with the ions held: 2.39. Well below the gap and above the vibrations, the mean gives a refractive index of 1.545.", "Born charges in e, as means over directions: Cs +1.32, F −1.32."]}, "run_times": {"this_calculation": ["Our DFT code, PBEsol single point (2 atoms, 6×6×6 k-mesh): 1 s on 4 vCPUs (AMD EPYC).", "Our DFT code, PBEsol DFPT permittivity and Born charges with their ground state (2 atoms, 6×6×6 k-mesh): 3 s on 4 vCPUs (AMD EPYC).", "Together these used 16 vCPU-seconds."]}}